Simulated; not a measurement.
{"material": "amorphous SiO₂/largely crystalline HfO₂ with an oxide layer of 50% Bi and 50% Zr", "family": "dipole layers between amorphous silica and largely crystalline hafnia", "design": {"dopant": "Bi", "codopant": "Zr", "share": 50}, "added_cations_1e14_per_cm2": {"Bi": 3.63, "Zr": 3.63}, "method": "Learned potentials made this structure. NEP89 quenched the two films, and PET-MAD relaxed them, and then, with every mass set to 25 u, melted the middle of the stack at 5000 K, held it at 3200 K for 4.5 ps, cooled it to 1400 K in 9 ps and then to 100 K, and relaxed it. r²SCAN at 500 eV (PAW, Γ point, dipole correction) then relaxed it for up to 12 steps, towards 0.12 eV/Å. Atoms tagged 0 stayed where the potentials put them, and those tagged 2 moved as one body. The undoped stacks' and crystalline oxides' values were calculated beforehand in the DFT code, with the same PAW files. A threshold shift is the vacuum step of a blank, which is the same stack with a layer of HfO₂, less this stack's.", "check_against_measurements": "This method missed its check: for six elements, differences between mean shifts were 0.32 V off, where 0.25 was allowed and predicting no change gives 0.44. That supports a large change's direction, and not its size. The other quantities are unchecked. No measured shift was compared for Bi. No measured shift was compared for Zr.", "limits": "There is no silicon channel, gate metal or fixed charge, and the layer was put at the interface by hand. The potentials have no explicit long-range electrostatics. PET-MAD's energies favour large dipoles more than r²SCAN's do, so it probably exaggerates differences between layers. The slab's free faces can set its gap. The melt's height is fixed by an assumed volume for each oxide, which the added thickness mostly repeats.", "note": "This is one small glass. Its step scatters from glass to glass by 0.6 to 1.2 V, depending on the layer, so only the mean of many is a prediction. A state's shares are as the DFT code divides it among the atoms, and another division would give other shares.", "zero_of_the_shifts": "The blank only adds HfO₂ to HfO₂, which should shift nothing, yet its vacuum step lies 0.26 ± 0.05 V from that of the stack with no layer, for an unknown cause. So the zero of these shifts is unsure by about that much, and those from the blank were mostly more negative than the measured ones.", "threshold_shift_of_all_cells_V": {"mean": -0.333, "standard_error": 0.068, "cells": 127, "mean_from_the_stack_with_no_layer": -0.069}, "r2SCAN": {"vacuum_step_hafnia_less_silica_eV": -1.556, "slab_gap_eV": 3.336, "highest_filled_state_shares": {"O": 0.8, "Si": 0.0, "Hf": 0.02, "Zr": 0.01, "Bi": 0.16}, "lowest_empty_state_shares": {"O": 0.4, "Si": 0.01, "Hf": 0.07, "Zr": 0.08, "Bi": 0.45}, "threshold_shift_V": -0.266, "largest_force_left_eV_per_angstrom": 0.2, "dopants": {"Bi": {"effective_coordination_number": 4.28, "oxygen_bond_angstrom": 2.222, "share_of_its_oxygens_on_Si": 0.33, "share_of_its_oxygens_on_Hf": 0.6}, "Zr": {"effective_coordination_number": 5.07, "oxygen_bond_angstrom": 2.079, "share_of_its_oxygens_on_Si": 0.29, "share_of_its_oxygens_on_Hf": 0.59}}, "Si_O_Si_bridges": 43, "oxygens_on_one_Si": 10, "O_O_bonds": 0}, "structure_from_the_learned_potentials": {"cell_angstrom": [10.5, 10.5, 29.0], "elements": "O O Si O O O O O O Si Si Si Si O O Si O Si O O O Si Si O O Si O O Si O O O O Si O Si Si O O Si O O O O O O O O Si O O O Si O O O O Si Si Si Si O Si Si O O O O O Si O O Hf O O Hf O Hf Hf O O O Hf Hf O O Hf O Hf O Hf O O O Hf O Hf O O O O O Hf O O O O O O O O O O O O O O O O Hf O O Hf Hf O O O Hf O O Hf Hf O O O Hf O O Hf Hf O Hf Hf Hf O Zr O O Bi O Bi O O O Zr O O Zr Zr O Bi Bi O O O O", "tags": "1100100101001000111011101110101010011110011010010110010101100001001110102121212121212111222222121111122122221112111121111112112222112222122121221111111111111111111111", "positions_angstrom": [[7.824, 1.34, 11.742], [4.594, 8.517, 9.764], [0.344, 5.976, 6.037], [9.718, 9.804, 5.225], [1.63, 0.938, 14.17], [4.152, 6.838, 7.723], [7.251, 0.693, 5.109], [10.092, 4.702, 12.783], [0.529, 8.757, 7.344], [7.651, 1.628, 10.167], [0.458, 9.596, 8.716], [3.5, 6.407, 6.296], [1.177, 8.133, 13.893], [6.832, 5.11, 6.587], [0.654, 3.058, 7.768], [5.507, 4.121, 6.455], [6.482, 2.783, 10.019], [9.114, 8.061, 10.732], [8.067, 5.365, 9.042], [6.113, 8.684, 7.729], [3.81, 3.576, 10.342], [5.276, 3.805, 9.574], [7.187, 5.934, 10.28], [4.323, 5.068, 5.84], [3.396, 9.591, 11.755], [1.844, 9.682, 11.352], [2.36, 8.615, 14.86], [5.189, 3.599, 7.963], [0.219, 2.107, 9.03], [5.562, 2.706, 5.583], [7.475, 5.513, 11.816], [8.28, 10.356, 7.313], [7.814, 10.364, 14.808], [6.818, 10.139, 7.996], [4.544, 0.043, 5.193], [2.298, 3.6, 10.981], [1.07, 1.662, 12.826], [4.962, 7.316, 12.154], [9.672, 8.996, 9.525], [5.759, 1.071, 5.746], [3.595, 9.379, 7.344], [1.083, 8.755, 12.42], [5.693, 5.348, 9.935], [9.48, 6.137, 6.966], [2.204, 2.824, 12.448], [8.721, 3.647, 7.317], [3.735, 7.748, 5.334], [1.118, 0.618, 11.587], [0.486, 8.895, 5.71], [7.639, 7.514, 10.248], [8.885, 8.996, 12.019], [1.92, 6.02, 6.514], [4.563, 8.34, 8.148], [9.16, 2.037, 9.562], [1.916, 9.595, 5.265], [1.716, 5.11, 11.248], [0.292, 7.362, 5.14], [4.746, 8.727, 11.39], [0.505, 5.825, 12.097], [8.717, 0.44, 5.841], [3.476, 9.358, 5.715], [0.119, 4.393, 5.558], [10.071, 3.192, 6.552], [9.554, 3.605, 13.85], [9.642, 1.796, 5.84], [0.574, 0.648, 8.34], [1.664, 9.283, 9.794], [1.222, 2.757, 10.118], [10.162, 0.018, 16.681], [8.234, 5.179, 7.454], [7.093, 0.221, 9.499], [5.866, 0.78, 7.343], [6.665, 5.805, 22.364], [1.384, 5.422, 18.195], [4.917, 6.918, 22.073], [6.662, 6.749, 18.456], [6.664, 4.432, 23.836], [4.883, 4.098, 19.827], [1.418, 3.141, 23.464], [6.762, 8.246, 19.892], [3.167, 4.432, 23.835], [6.639, 0.243, 20.263], [8.417, 8.392, 23.46], [3.154, 1.477, 18.55], [1.419, 9.647, 21.877], [1.496, 0.105, 18.39], [8.549, 4.073, 19.819], [1.424, 2.626, 18.203], [3.165, 5.805, 22.361], [3.166, 9.682, 23.836], [10.166, 0.558, 22.36], [10.166, 4.435, 23.837], [3.167, 1.991, 23.891], [6.667, 7.241, 23.889], [1.368, 9.258, 19.831], [1.418, 4.396, 21.88], [10.178, 6.673, 18.364], [10.195, 2.902, 20.098], [3.158, 2.956, 20.078], [1.423, 8.042, 17.82], [8.42, 5.541, 18.44], [8.415, 4.396, 21.881], [8.417, 3.141, 23.464], [10.135, 0.252, 20.154], [10.167, 1.993, 23.888], [3.166, 7.241, 23.886], [4.917, 1.67, 22.073], [10.167, 7.244, 23.888], [8.253, 0.516, 18.31], [2.93, 0.629, 16.518], [3.109, 8.252, 19.876], [8.415, 9.646, 21.876], [2.982, 3.393, 15.462], [4.946, 7.947, 18.18], [5.004, 0.345, 18.264], [4.985, 5.421, 18.304], [8.416, 6.921, 22.072], [3.183, 5.522, 20.134], [6.605, 5.541, 20.23], [8.428, 4.405, 16.389], [7.531, 7.782, 14.282], [6.727, 3.015, 19.717], [1.404, 4.027, 19.768], [6.666, 0.556, 22.363], [4.624, 2.884, 18.039], [3.238, 0.271, 20.225], [10.166, 9.684, 23.83], [1.418, 8.391, 23.46], [4.916, 9.643, 21.879], [1.418, 1.673, 22.073], [8.339, 9.517, 19.701], [10.204, 1.423, 18.392], [4.917, 4.394, 21.878], [6.667, 1.991, 23.889], [6.667, 9.682, 23.835], [4.917, 8.389, 23.462], [8.285, 8.17, 17.723], [8.416, 1.672, 22.072], [3.166, 0.556, 22.364], [3.244, 6.756, 18.401], [1.416, 6.921, 22.071], [4.975, 9.412, 19.73], [10.166, 5.807, 22.364], [4.917, 3.14, 23.462], [10.139, 6.819, 11.142], [8.569, 8.792, 15.679], [5.895, 9.7, 11.98], [6.823, 2.968, 16.65], [3.536, 1.529, 14.757], [10.085, 8.232, 19.737], [1.482, 5.078, 15.788], [10.234, 5.499, 20.175], [1.15, 6.536, 13.471], [10.226, 3.618, 15.354], [7.578, 10.199, 12.808], [3.367, 6.083, 16.471], [6.859, 5.803, 16.484], [6.58, 1.696, 18.196], [1.414, 9.679, 16.401], [10.422, 8.558, 14.884], [5.007, 4.459, 16.306], [6.344, 6.248, 13.415], [9.008, 3.092, 17.928], [10.076, 2.213, 13.131], [8.06, 4.012, 14.338], [9.863, 6.052, 16.447]]}, "structure_after_r2SCAN": {"cell_angstrom": [10.5, 10.5, 29.0], "elements": "O O Si O O O O O O Si Si Si Si O O Si O Si O O O Si Si O O Si O O Si O O O O Si O Si Si O O Si O O O O O O O O Si O O O Si O O O O Si Si Si Si O Si Si O O O O O Si O O Hf O O Hf O Hf Hf O O O Hf Hf O O Hf O Hf O Hf O O O Hf O Hf O O O O O Hf O O O O O O O O O O O O O O O O Hf O O Hf Hf O O O Hf O O Hf Hf O O O Hf O O Hf Hf O Hf Hf Hf O Zr O O Bi O Bi O O O Zr O O Zr Zr O Bi Bi O O O O", "tags": "1100100101001000111011101110101010011110011010010110010101100001001110102121212121212111222222121111122122221112111121111112112222112222122121221111111111111111111111", "positions_angstrom": [[7.816, 1.297, 11.728], [4.62, 8.532, 9.758], [0.344, 5.976, 6.037], [9.718, 9.804, 5.225], [1.789, 0.668, 13.896], [4.152, 6.838, 7.723], [7.251, 0.693, 5.109], [10.055, 4.318, 12.139], [0.529, 8.757, 7.344], [7.665, 1.594, 10.16], [0.458, 9.596, 8.716], [3.5, 6.407, 6.296], [1.103, 7.835, 13.585], [6.832, 5.11, 6.587], [0.654, 3.058, 7.768], [5.507, 4.121, 6.455], [6.522, 2.768, 10.006], [9.092, 8.022, 10.624], [8.049, 5.347, 9.042], [6.113, 8.684, 7.729], [3.864, 3.466, 10.31], [5.319, 3.778, 9.566], [7.178, 5.962, 10.275], [4.323, 5.068, 5.84], [3.433, 9.57, 11.733], [1.925, 9.51, 11.183], [2.444, 8.083, 14.445], [5.189, 3.599, 7.963], [0.206, 2.089, 9.008], [5.562, 2.706, 5.583], [7.516, 5.678, 11.833], [8.28, 10.356, 7.313], [8.003, 10.668, 14.755], [6.818, 10.139, 7.996], [4.544, 0.043, 5.193], [2.345, 3.523, 10.884], [1.165, 1.444, 12.605], [5.003, 7.326, 12.116], [9.671, 9.052, 9.519], [5.759, 1.071, 5.746], [3.595, 9.379, 7.344], [1.126, 8.498, 12.132], [5.701, 5.314, 9.974], [9.48, 6.137, 6.966], [2.242, 2.702, 12.343], [8.721, 3.647, 7.317], [3.735, 7.748, 5.334], [1.209, 0.445, 11.35], [0.486, 8.895, 5.71], [7.596, 7.551, 10.126], [8.925, 8.877, 11.971], [1.92, 6.02, 6.514], [4.563, 8.34, 8.148], [9.162, 2.02, 9.552], [1.916, 9.595, 5.265], [1.789, 5.054, 11.058], [0.292, 7.362, 5.14], [4.807, 8.742, 11.372], [0.4, 5.627, 11.736], [8.717, 0.44, 5.841], [3.476, 9.358, 5.715], [0.119, 4.393, 5.558], [10.071, 3.192, 6.552], [9.653, 3.326, 13.358], [9.642, 1.796, 5.84], [0.574, 0.648, 8.34], [1.748, 9.146, 9.628], [1.245, 2.679, 10.081], [10.592, -0.108, 16.208], [8.234, 5.179, 7.454], [7.086, 0.198, 9.5], [5.866, 0.78, 7.343], [7.099, 5.341, 21.839], [1.848, 5.031, 17.686], [5.35, 6.455, 21.548], [7.086, 6.328, 17.957], [7.098, 3.968, 23.311], [5.313, 3.645, 19.289], [1.852, 2.678, 22.939], [7.166, 7.794, 19.432], [3.601, 3.969, 23.31], [7.105, -0.189, 19.728], [8.851, 7.928, 22.935], [3.598, 1.044, 18.027], [1.853, 9.183, 21.352], [1.919, -0.286, 17.892], [8.949, 3.634, 19.309], [1.835, 2.219, 17.696], [3.599, 5.341, 21.837], [3.6, 9.218, 23.311], [10.6, 0.095, 21.835], [10.6, 3.971, 23.312], [3.601, 1.528, 23.366], [7.101, 6.778, 23.364], [1.819, 8.829, 19.302], [1.852, 3.932, 21.355], [10.6, 6.292, 17.899], [10.63, 2.508, 19.596], [3.586, 2.508, 19.549], [1.803, 7.677, 17.343], [8.841, 5.096, 17.935], [8.849, 3.933, 21.356], [8.851, 2.677, 22.939], [10.491, -0.151, 19.61], [10.6, 1.529, 23.363], [3.6, 6.777, 23.362], [5.35, 1.206, 21.549], [10.6, 6.78, 23.363], [8.553, -0.137, 17.591], [3.387, 0.18, 15.971], [3.54, 7.813, 19.353], [8.849, 9.182, 21.351], [3.352, 3.01, 15.129], [5.39, 7.53, 17.68], [5.439, -0.076, 17.753], [5.402, 4.978, 17.758], [8.85, 6.457, 21.548], [3.63, 5.072, 19.614], [7.029, 5.076, 19.7], [8.825, 4.08, 15.93], [7.558, 8.203, 14.227], [7.147, 2.552, 19.198], [1.854, 3.627, 19.248], [7.1, 0.092, 21.838], [5.052, 2.438, 17.515], [3.672, -0.176, 19.697], [10.6, 9.221, 23.305], [1.852, 7.928, 22.935], [5.35, 9.179, 21.354], [1.852, 1.209, 21.548], [8.75, 9.032, 19.202], [10.653, 1.082, 17.946], [5.351, 3.93, 21.353], [7.101, 1.528, 23.365], [7.101, 9.219, 23.31], [5.351, 7.925, 22.937], [8.775, 7.73, 17.367], [8.85, 1.208, 21.547], [3.6, 0.092, 21.839], [3.672, 6.335, 17.875], [1.85, 6.458, 21.546], [5.411, 8.984, 19.21], [10.599, 5.343, 21.839], [5.351, 2.676, 22.937], [10.078, 6.696, 10.838], [8.85, 9.152, 15.666], [5.918, 9.72, 12.024], [7.188, 2.731, 16.231], [3.788, 1.222, 14.206], [10.54, 7.813, 19.318], [1.858, 4.78, 15.257], [10.666, 5.072, 19.655], [0.825, 6.268, 13.208], [10.516, 3.409, 14.764], [7.669, 10.132, 12.816], [3.789, 5.764, 15.94], [7.283, 5.519, 15.987], [7.01, 1.3, 17.619], [1.783, 9.352, 15.904], [10.517, 8.465, 14.634], [5.419, 4.084, 15.745], [6.464, 6.534, 13.462], [9.333, 2.586, 17.447], [10.126, 1.859, 12.805], [8.224, 3.72, 13.971], [10.355, 5.632, 16.017]]}, "run_times": ["melt and quench of 2 cells with the learned potential PET-MAD, 64 runs (166 atoms): 2,964 to 5,564 s each on 4 vCPUs (AMD EPYC).", "r²SCAN relaxation, 128 runs (166 atoms): 110 to 725 s each on 16 vCPUs (AMD EPYC, Intel Xeon).", "HSE06 single point, 4 runs (166 atoms): 494 to 808 s each on 16 vCPUs (AMD EPYC, Intel Xeon)."]}